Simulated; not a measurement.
{"material": "amorphous As₂₁In₁₇Ag₅Se₅₇", "nominal_atomic_percent": {"Ag": 5.0, "As": 21.0, "In": 17.0, "Se": 57.0}, "how_its_cells_were_made": "The learned potential PET-MAD-S 1.6 cooled 6 melts of about 100 atoms (starting temperature 1100 to 1300 K) at 8.4 to 10 K/ps, under 1 GPa and with its pressure corrected to DFT's, to 45% of their starting temperature, and then to 300 K in a few ps. VASP, in r²SCAN+rVV10 without spin, then relaxed each glass's atoms and volume at 0 K. The melts were cooled under a load, which was chosen to bring six trial glasses near their measured densities. So fast a quench leaves more disorder than a real glass has, and the composition may really crystallise or unmix.", "cells": 6, "density": {"method": "The volume that VASP's r²SCAN+rVV10 gave after the learned potential's quench.", "known_error": "It was about 4% under the measured density in 32 chalcogenide glasses and films.", "g_per_cm3": 5.14}, "thermal_conductivity": {"method": "Calculated by the harmonic theory of Allen and Feldman, in r²SCAN+rVV10 without spin, by our plane-wave PAW DFT code. That relaxed each cell's atoms again at its volume, to 0.003 eV/Å, and found its force constants by perturbation theory, at 420 eV and Γ. They were interpolated to 4×4×4 wavevectors, with the long-ranged forces of the Born charges. Those forces are left out in cells 4 and 5, where the filled and empty levels at that k-point, which may be a defect's, lie within 0.5 eV, and the levels there are smeared by 0.05 eV. A mode's diffusivity sums its couplings to the others by the heat flux, and we gave that sum's delta function a Gaussian's standard deviation of 0.37 to 0.4 meV, which is four spacings of the lower half of the modes. The modes have Bose–Einstein statistics, and the structure is frozen at every temperature. Anharmonicity, the long free paths of sound waves, any electrons' heat and a film's interfaces are left out.", "known_error": "It usually reads low, and it failed its check on changes. For about 35 chalcogenide glasses and films at room temperature, it gave a median of about 0.75 of the measured value, and 0.6 to 1.15 for eight in ten. Most bulk selenides read about 0.7, as did Ge₂Sb₂Te₅, the best-measured film, while one laboratory's films and two Te-rich glasses mostly read high. It followed the changes among bulk Ge–Ga–Se glasses, but among like tellurides it did worse than assuming none. Other temperatures are unchecked, and many such glasses soften or crystallise below 600 K.", "numerical_tests": "In tests on about ten chalcogenide cells, another k-point moved the value at 300 K by up to 4%, and the recommended 500 eV by about 1% at most. Leaving out the Born charges' forces lowered it by 2 to 6%. VASP's force constants, with our own sum, gave 7% more in one cell. Twice the atoms moved GeSe₂'s by −1 ± 3%.", "at_300_k_w_per_m_k": 0.18, "its_standard_error_over_the_cells": 0.004, "by_cell_at_300_k_w_per_m_k": {"1": 0.168, "2": 0.171, "3": 0.195, "4": 0.182, "5": 0.178, "6": 0.186}, "thermal_diffusivity_at_300_k_mm2_per_s": 0.125, "by_temperature_w_per_m_k": {"100 K": 0.161, "150 K": 0.172, "200 K": 0.177, "250 K": 0.179, "300 K": 0.18, "400 K": 0.181, "500 K": 0.182, "600 K": 0.182}}, "minimum_thermal_conductivity": {"method": "Cahill and Pohl's formula, for comparison, with the speeds of sound from Voigt's averages of VASP's r²SCAN+rVV10 elastic constants. For those a learned potential proposed how the ions follow a strain.", "known_error": "It reads high. For about 35 chalcogenides, the value at 300 K was a median 1.3 times the measured one, and 1.1 to 2.1 for eight in ten. Such cells' Young's moduli average about 14% under the measured ones, so the speeds are probably a little low.", "longitudinal_and_transverse_speeds_km_per_s": [2.58, 1.33], "at_300_k_w_per_m_k": 0.31, "at_high_temperature_w_per_m_k": 0.32}, "thermodynamics": {"method": "Our harmonic sums over the same r²SCAN+rVV10 modes of our DFT code, at constant volume.", "known_error": "They weren't checked against measurements. They leave out anharmonicity, expansion, the glass transition and the configurational entropy.", "heat_capacity_j_per_g_k": {"100 K": 0.213, "150 K": 0.249, "200 K": 0.266, "250 K": 0.274, "300 K": 0.279, "400 K": 0.284, "500 K": 0.287, "600 K": 0.288}, "vibrational_entropy_at_300_k_j_per_k_and_mole_of_atoms": 42.7, "zero_point_energy_mev_per_atom": 24.2}, "vibrations": {"method": "Our sums over the same harmonic r²SCAN+rVV10 modes and Allen–Feldman diffusivities of our DFT code, with the cells pooled. A participation ratio is 1 where all atoms share a mode's energy equally.", "known_error": "They weren't checked against measurements. In four cells of various glasses, VASP's wavenumbers agreed within about 5 cm⁻¹ (root mean square). So small a cell describes the lowest band poorly, and overstates a localised mode's participation ratio.", "columns": ["per cent of the modes", "their mean diffusivity in mm²/s", "per cent of the conductivity at 300 K", "their mean participation ratio at Γ", "per cent of the infrared intensity at Γ, by the Born charges of cells 1, 2, 3 and 6"], "by_wavenumber_per_cm": {"0 to 20": [2.0, 0.532, 8.8, 0.28, 0.2], "20 to 40": [9.3, 0.286, 22.0, 0.39, 1.8], "40 to 60": [11.9, 0.226, 22.1, 0.46, 3.2], "60 to 80": [11.1, 0.175, 16.0, 0.47, 4.3], "80 to 100": [9.7, 0.125, 10.0, 0.41, 4.6], "100 to 120": [7.4, 0.087, 5.3, 0.34, 4.6], "120 to 140": [5.8, 0.065, 3.1, 0.25, 5.5], "140 to 160": [5.5, 0.046, 2.0, 0.19, 6.2], "160 to 180": [6.8, 0.054, 2.9, 0.21, 15.1], "180 to 200": [6.2, 0.045, 2.2, 0.19, 15.6], "200 to 220": [6.9, 0.044, 2.3, 0.18, 17.3], "220 to 240": [7.3, 0.038, 2.1, 0.17, 12.3], "240 to 260": [6.2, 0.022, 1.0, 0.11, 6.1], "260 to 280": [3.4, 0.011, 0.3, 0.08, 2.7], "280 to 300": [0.5, 0.004, 0.0, 0.03, 0.8]}}, "dielectric_response": {"method": "Perturbation theory in r²SCAN+rVV10 by our DFT code, on one shifted k-point, with the ions' part from the harmonic modes at Γ. One soft mode can dominate that part in a cell, so these are medians over cells 1, 2, 3 and 6.", "known_error": "These weren't checked against measurements, and defect levels in a quenched cell's gap can inflate them. In 99 chalcogenide cells the electronic constant was a median 6% above that of a method in VASP, and the static one 9%. In cells 1 and 3, the program warned that the k-points may be too few for this response.", "electronic_dielectric_constant": 9.23, "static_dielectric_constant": 18.2, "mean_born_charges_e": {"Ag": 1.07, "As": 1.69, "In": 3.09, "Se": -1.64}}, "run_times": ["r²SCAN+rVV10 relaxation, perturbation theory with a field and Allen–Feldman sums in our DFT code, 4 runs (98 to 102 atoms): 3,139 to 4,361 s each on 16 vCPUs (AMD EPYC).", "r²SCAN+rVV10 relaxation, perturbation theory and Allen–Feldman sums in our DFT code, 2 runs (98 to 102 atoms): 3,805 to 4,217 s each on 16 vCPUs (AMD EPYC)."]}